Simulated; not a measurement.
{"formula": "Li2RuF6", "space_group": "P4_2/mnm", "property": "lattice thermal conductivity", "of": {"temperature_K": 600}, "method": {"name": "the phonons' Boltzmann equation with three-phonon, four-phonon and isotope scattering but none by spins, and wave-like tunnelling between branches, on forces from r²SCAN", "program": "The DFT code, phono3py 4.13 and FourPhonon 1.3, with our own scripts for the force constants", "known_error": "In our tests near 300 K, some in PBEsol, crystals that were too anharmonic for this method or had imaginary modes came out at 0.3 to 4 times the measured value."}, "notes": ["The crystal is taken as perfectly ordered, and any mixing of its elements on one kind of site, as in a solid solution, would usually lower the conductivity, and greatly if their masses differ widely.", "An element's sites are numbered in the order in which the structure lists them.", "Wavevectors q are in the reciprocal axes of the conventional cell.", "The remaining notes are on the crystal's structure and ground state.", "r²SCAN can choose the wrong magnetic order, or give one to a crystal that really has none."], "caution": "Some of these results are doubtful; see the notes after them.", "structure": {"cell": {"a": 4.601, "c": 9.136}, "sites": [["Li", "4e", 0, 0, 0.3317], ["Ru", "2a", 0, 0, 0], ["F", "4f", 0.2907, 0.2907, 0], ["F", "8j", 0.3039, 0.3039, 0.3392]], "relaxed_in": "r²SCAN", "starting_structure": "a calculated one from the Materials Project"}, "values": {"conductivity_W_per_m_K": null}, "ground_state": {"method": "r²SCAN", "program": "dft", "energy_above_hull_meV_per_atom": 0, "magnetic_order": "antiferromagnetic"}, "notes_on_the_results": {"notes": ["The conductivity isn't settled, since at 600 K the calculated widths of its phonons are on average 13.2% of their frequencies, and we trust this perturbation theory only up to 8%. Without four-phonon scattering, whose calculated rates are unsure once they are so high, the mean width would be 6.5%. The fitted force constants give no imaginary phonon.", "The solution itself came to 1.63 W/(m K), as a mean over directions. That and the figures below may be far off, and count as no values. In our tests, crystals that were too anharmonic mostly came out at 0.4 to 0.9 times their measured conductivities, but CuI at 4 times. The force constants were fitted to the forces in 34 randomly displaced supercells, with Born charges found by perturbation theory with PBEsol+U, on the crystal as relaxed in that, with a U of 3.5 eV on Ru.", "By direction, the solution came to 1.67 W/(m K) in the plane of a and b, and 1.53 along c.", "The forces are those of the antiferromagnetic state that was calculated, at 0 K. Its spins then have less symmetry than the crystal, so the fit averages the force constants over their domains, and misses the harmonic forces by 3.8%. Heat that the spins carry is left out, and so is their scattering of phonons. That scattering would lower the lattice's part, above all where the spins are disordered. In our test at 300 K, MnF₂, MnO and MnTe, and NiO and Fe₂O₃ with a U, came out at 0.7 to 1.4 times their measured conductivities, but Cr₂O₃ at 3.4 times.", "The heat capacity is 3.64 MJ/(m³ K). In displacements as large as classical thermal motion's, the cubic forces are 27% of the harmonic ones. The strongest bonds set that figure, which says little of a loosely held atom. Over all the modes, most of which carry little heat, the phonons' widths are on average 13.2% of their frequencies, and would be 6.5% without four-phonon scattering. Four-phonon collisions make 20% of the scattering of those that carry the heat.", "Half of the heat is carried by phonons below 69 cm⁻¹, and nine tenths below 259, in a spectrum that reaches 660 and whose widest gap runs from 443 to 488. Half is carried by free paths of over 3.7 nm, in modes that hold 1.5% of the heat capacity. Half is carried by phonons that are faster than 2.4 km/s, and half by those that live longer than 1.4 ps. These medians follow whichever modes still carry the heat, so more scattering can raise them.", "By frequency, in steps of 100 cm⁻¹ from zero, the shares of the heat are 70, 14, 8, 2, 1 and 4%, with 3% above 600. By branch, counted from the lowest at each wavevector, the first 6 carry 29, 15, 17, 4, 5 and 4%, and the other 48 together 26%.", "These are the 8 modes with the largest shares of the heat on this mesh of 405 wavevectors, each with its number of equivalent wavevectors, its frequency, speed and lifetime, and their joint share: branch 3 at q = (1/9, 0, 0), ×4, 36 cm⁻¹, 4.3 km/s, 6.7 ps, 4.5%; branch 1 at q = (1/9, 0, 0), ×4, 23 cm⁻¹, 2.9 km/s, 11 ps, 3.4%; branch 3 at q = (1/9, 0, 1/5), ×8, 52 cm⁻¹, 4.5 km/s, 2.6 ps, 3.2%; branch 1 at q = (1/9, 0, 1/5), ×8, 30 cm⁻¹, 2.7 km/s, 6.8 ps, 3.0%; branch 1 at q = (1/9, 1/9, 0), ×4, 24 cm⁻¹, 2.2 km/s, 17 ps, 2.7%; branch 1 at q = (1/9, 1/9, 1/5), ×8, 32 cm⁻¹, 2.6 km/s, 6.4 ps, 2.3%; branch 1 at q = (0, 0, 1/5), ×2, 22 cm⁻¹, 2.9 km/s, 14 ps, 1.9%; branch 2 at q = (0, 0, 1/5), ×2, 22 cm⁻¹, 2.9 km/s, 14 ps, 1.9%. The modes nearest Γ also stand for the longer waves that the mesh misses, so their shares, and those of the lowest frequencies, depend on the mesh. The four-phonon rates are sampled at random, so the lifetime and share of a mode that is scattered mostly that way can be far off.", "It would be 23% higher without four-phonon scattering, the same with one isotope of each element, and the same by relaxation times, which treat every collision as resisting the flow. Tunnelling between modes gives 31% of it, or 0.50 W/(m K), which is left out of the shares of the heat above. Our own correction for the longest sound waves, which phono3py's mesh samples poorly, gives 8% of the conductivity. In grains of 100 nm, whose walls scatter every phonon, it is 1.52 W/(m K), or 93% as much. That includes 0.50 W/(m K) of tunnelling, which was calculated again with the walls' scattering added to the modes' widths. Of the heat in those grains, tunnelling aside, half is carried below 74 cm⁻¹ and nine tenths below 287, and the lowest three branches carry 58%. With tunnelling, the conductivity within such a grain is 1.57 W/(m K) along a, 1.57 along b and 1.42 along c. Tunnelling isn't calculated again for the mean values without four-phonon scattering and with one isotope of each element, but is held at 0.50 W/(m K).", "By the fitted force constants, the lowest optical mode at Γ is 59 cm⁻¹, moving the atoms mostly perpendicular to c, with 100% of its kinetic energy on F (61% on F2 and 39% on F1); and the lowest mode of the waves that double the cell, at Z, is 52 cm⁻¹, moving the atoms mostly perpendicular to c, with 50% of its kinetic energy on F (33% on F2 and 17% on F1) and 44% on Ru. A mode can be low because its atoms are heavy, so these shares needn't show which atom is held most loosely.", "At 600 K its phonons are strongly damped. Heat then also shifts their frequencies, which is left out, and can change the value by a third or more.", "A separate calculation of its harmonic spectrum, by frozen waves, found no imaginary mode at its own wavevectors.", "The remaining notes are on the crystal's structure and ground state.", "Without a U, the gap in r²SCAN of a compound with moments on an open d shell can be several times too narrow.", "The ground state leaves out spin–orbit coupling, which is strong on Ru, and can change or remove the moments, and with them the order and any gap."]}, "run_times": {"this_property": ["Drawing of randomly displaced supercells: 3 s on 4 vCPUs (AMD EPYC).", "r²SCAN single point, 38 runs (spin-polarised): from 62 s (108 atoms, 2×2×2 k-mesh) to 7.0 min (180 atoms, 12 k-points) on 16 vCPUs (AMD EPYC), summing to 1.8 h.", "PBEsol+U single point, 2 runs (36 atoms, 36 k-points, spin-polarised): 18 s each on 4 vCPUs (AMD EPYC).", "PBEsol+U single point (36 atoms, 96 k-points, spin-polarised): 15 s on 16 vCPUs (AMD EPYC).", "PBEsol+U search for the lowest filling of the orbitals (36 atoms, 8 k-points, spin-polarised, light settings): 65 s on 4 vCPUs (AMD EPYC).", "PBEsol+U relaxation (36 atoms, 36 k-points, spin-polarised, 6 steps): 17 s on 16 vCPUs (AMD EPYC).", "PBEsol+U single point with band energies, 2 runs (36 atoms, 96 k-points, spin-polarised): 15 s (bands at 16 k-points) and 30 s (bands at 67 k-points) on 16 vCPUs (AMD EPYC).", "PBEsol+U DFPT permittivity and Born charges with their ground state (36 atoms, 36 k-points, further k-points of its own for the field's response, spin-polarised): 74 s on 16 vCPUs (AMD EPYC).", "phono3py and FourPhonon, phonon Boltzmann transport with three-phonon scattering and randomly sampled four-phonon processes, after a fit of force constants to given forces (18 atoms, 405 three-phonon q-points): 2.6 min on 16 vCPUs (AMD EPYC).", "Together these used 30 vCPU-hours."]}}